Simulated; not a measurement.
{"formula": "BaMg(SeO4)2", "space_group": "R-3", "property": "spin–orbit splittings at the band edges", "method": {"name": "r²SCAN with spin–orbit coupling", "program": "dft", "known_error": "In our tests on 11 semiconductors with no atom heavier than tellurium, r²SCAN's split-off energies were typically 5% under the measured ones (in Carrier and Wei, arXiv:cond-mat/0403409), while its gaps are usually too narrow, and its spin splittings have had only one test against measurement (Sakano et al., arXiv:1205.3005)."}, "notes": ["The bands, and so the gap, were made self-consistent with spin–orbit coupling, with no atom moved.", "The crystal has an inversion, which with time reversal keeps every level twofold, so no band's spins are split.", "Coordinates of k are in the reciprocal axes of the conventional cell.", "The remaining notes are on the crystal's structure and ground state.", "The gap in r²SCAN is typically 20 to 30% too narrow, by our tests."], "values": {"r²SCAN_gap_without_the_coupling_eV": 4.64, "r²SCAN_gap_with_the_coupling_eV": 4.62, "valence_top_at": "zone-boundary point k = (0, 0, 1.5)", "conduction_bottom_at": "Γ", "valence_spin_splitting_meV": 0, "valence_spin_splitting_coefficient_α_eV_Å": 0, "conduction_spin_splitting_meV": 0, "conduction_spin_splitting_coefficient_α_eV_Å": 0}, "structure": {"cell": {"a": 5.044, "c": 22.519}, "sites": [["Ba", "3a", 0, 0, 0], ["Mg", "3b", 0, 0, 0.5], ["Se", "6c", 0, 0, 0.2417], ["O", "6c", 0, 0, 0.3151], ["O", "18f", 0.0129, 0.3612, 0.8882]], "relaxed_in": "r²SCAN", "starting_structure": "a calculated one from the Alexandria database"}, "ground_state": {"method": "r²SCAN", "program": "dft", "energy_above_hull_meV_per_atom": 18, "magnetic_order": "none"}, "notes_on_the_results": {"notes": ["Without the coupling, neither edge is a threefold level that lies clear of the other bands, so no split-off energy is given."]}, "run_times": {"this_property": ["r²SCAN+SOC single point with band energies (12 atoms, 64 k-points, with a search for the band edges over many further k-points): 14 s on 16 vCPUs (AMD EPYC)."]}}